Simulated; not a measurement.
{"material": "amorphous SiO₂/largely crystalline HfO₂ with an oxide layer of 50% Gd and 50% Ta", "family": "dipole layers between amorphous silica and largely crystalline hafnia", "design": {"dopant": "Gd", "codopant": "Ta", "share": 50}, "added_cations_1e14_per_cm2": {"Gd": 3.63, "Ta": 3.63}, "method": "Learned potentials made this structure. NEP89 quenched the two films, and PET-MAD relaxed them, and then, with every mass set to 25 u, melted the middle of the stack at 5000 K, held it at 3200 K for 4.5 ps, cooled it to 1400 K in 9 ps and then to 100 K, and relaxed it. r²SCAN in VASP at 420 eV (PAW, Γ point, dipole correction) then relaxed it for up to 12 steps, towards 0.12 eV/Å. Atoms tagged 0 stayed where the potentials put them, and those tagged 2 moved as one body. A threshold shift is the vacuum step of a blank, which is the same stack with a layer of HfO₂, less this stack's. The learned potential is poor for open 4f shells, so it melted Y in place of Gd, and only the DFT relaxation tells the two apart. There Gd is trivalent, with its 4f electrons held in the core, so their levels are left out of the gap. Our DFT code has no PAW file of Eu, Gd or Yb with 4f in the core, so VASP calculated these cells. The undoped ones are our DFT code's.", "check_against_measurements": "This method missed its check: for six elements, differences between mean shifts were 0.32 V off, where 0.25 was allowed and predicting no change gives 0.44. That supports a large change's direction, and not its size. The other quantities are unchecked. Measured with Gd alone, in other stacks: about −0.35 V from a cap of unknown dose, though +0.11 V without the gate's silicon overlayer (Caraveo-Frescas et al., Applied Physics Letters, 2012).", "limits": "There is no silicon channel, gate metal or fixed charge, and the layer was put at the interface by hand. The potentials have no explicit long-range electrostatics. PET-MAD's energies favour large dipoles more than r²SCAN's do, so it probably exaggerates differences between layers. The slab's free faces can set its gap. The melt's height is fixed by an assumed volume for each oxide, which the added thickness mostly repeats.", "note": "This is one small glass. Its step scatters from glass to glass by 0.6 to 1.2 V, depending on the layer, so only the mean of many is a prediction. A state's shares are of its weight inside VASP's PAW spheres, and another division would give other shares.", "zero_of_the_shifts": "The blank only adds HfO₂ to HfO₂, which should shift nothing, yet its vacuum step lies 0.26 ± 0.05 V from that of the stack with no layer, for an unknown cause. So the zero of these shifts is unsure by about that much, and those from the blank were mostly more negative than the measured ones. This layer's mean shift is negative from the blank and positive from the stack with no layer, so the calculation doesn't show which way it moves a threshold.", "threshold_shift_of_all_cells_V": {"mean": -0.164, "standard_error": 0.07, "cells": 128, "mean_from_the_stack_with_no_layer": 0.1}, "r2SCAN": {"vacuum_step_hafnia_less_silica_eV": -1.066, "slab_gap_eV": 4.256, "highest_filled_state_shares": {"O": 0.95, "Si": 0.0, "Hf": 0.03, "Gd": 0.02, "Ta": 0.01}, "lowest_empty_state_shares": {"O": 0.15, "Si": 0.0, "Hf": 0.57, "Gd": 0.0, "Ta": 0.28}, "threshold_shift_V": -0.756, "largest_force_left_eV_per_angstrom": 0.365, "dopants": {"Gd": {"effective_coordination_number": 6.32, "oxygen_bond_angstrom": 2.366, "share_of_its_oxygens_on_Si": 0.48, "share_of_its_oxygens_on_Hf": 0.74}, "Ta": {"effective_coordination_number": 4.78, "oxygen_bond_angstrom": 1.939, "share_of_its_oxygens_on_Si": 0.29, "share_of_its_oxygens_on_Hf": 0.67}}, "Si_O_Si_bridges": 39, "oxygens_on_one_Si": 19, "O_O_bonds": 0}, "structure_from_the_learned_potentials": {"cell_angstrom": [10.5, 10.5, 29.0], "elements": "O O Si O O O O O O Si Si Si Si O O Si O Si O O O Si Si O O Si O O Si O O O O Si O Si Si O O Si O O O O O O O O Si O O O Si O O O O Si Si Si Si O Si Si O O O O O Si O O Hf O O Hf O Hf Hf O O O Hf Hf O O Hf O Hf O Hf O O O Hf O Hf O O O O O Hf O O O O O O O O O O O O O O O O Hf O O Hf Hf O O O Hf O O Hf Hf O O O Hf O O Hf Hf O Hf Hf Hf O O O O Gd O Gd O O O O Gd Ta Ta Gd O O O O O Ta O Ta O", "tags": "110010010100100011101110111010101001111001101001011001010110000100111010212121212121211122222212111112212222111211112111111211222211222212212122111111111111111111111111", "positions_angstrom": [[9.508, 1.647, 13.907], [4.348, 8.644, 9.631], [0.344, 5.976, 5.935], [9.718, 9.804, 5.124], [4.18, 2.812, 10.054], [4.152, 6.838, 7.622], [7.251, 0.693, 5.008], [8.188, 3.846, 11.129], [0.529, 8.757, 7.242], [7.147, 10.096, 11.121], [0.458, 9.596, 8.614], [3.5, 6.407, 6.195], [6.817, 6.985, 19.205], [6.832, 5.11, 6.485], [0.654, 3.058, 7.667], [5.507, 4.121, 6.353], [7.044, 10.176, 9.485], [9.871, 8.883, 11.393], [8.015, 5.513, 8.949], [6.113, 8.684, 7.628], [1.558, 2.365, 10.04], [5.49, 3.426, 9.411], [7.459, 5.185, 10.477], [4.323, 5.068, 5.738], [0.1, 10.119, 12.17], [3.093, 9.466, 10.378], [7.872, 4.443, 18.054], [5.189, 3.599, 7.861], [0.419, 2.085, 8.955], [5.562, 2.706, 5.481], [10.37, 6.762, 15.994], [8.28, 10.356, 7.211], [5.84, 9.463, 11.764], [6.818, 10.139, 7.894], [4.544, 0.043, 5.092], [2.957, 2.106, 10.806], [2.857, 1.891, 14.555], [4.862, 6.492, 16.063], [9.933, 9.044, 9.753], [5.759, 1.071, 5.645], [3.595, 9.379, 7.242], [6.891, 2.566, 14.211], [6.798, 2.475, 9.477], [9.48, 6.137, 6.865], [2.833, 2.9, 12.222], [8.721, 3.647, 7.215], [3.735, 7.748, 5.233], [1.873, 9.298, 9.369], [0.486, 8.895, 5.608], [9.462, 2.113, 9.658], [10.427, 7.572, 12.231], [1.92, 6.02, 6.413], [4.563, 8.34, 8.046], [5.955, 1.106, 16.312], [1.916, 9.595, 5.163], [7.463, 6.354, 11.574], [0.292, 7.362, 5.039], [5.118, 7.577, 14.871], [5.634, 2.222, 15.157], [8.717, 0.44, 5.74], [3.476, 9.358, 5.614], [0.119, 4.393, 5.456], [10.071, 3.192, 6.45], [8.077, 2.345, 10.468], [9.642, 1.796, 5.738], [0.574, 0.648, 8.238], [4.801, 5.043, 13.027], [2.876, 8.612, 11.704], [5.865, 4.824, 10.183], [8.234, 5.179, 7.352], [8.289, 9.037, 11.676], [5.866, 0.78, 7.241], [6.655, 5.866, 22.466], [1.541, 1.0, 18.382], [4.906, 6.979, 22.174], [4.958, 3.862, 19.898], [6.653, 4.492, 23.938], [6.421, 1.197, 18.32], [1.407, 3.202, 23.566], [6.999, 6.783, 17.635], [3.157, 4.493, 23.936], [2.87, 8.533, 19.518], [8.406, 8.452, 23.561], [3.815, 10.016, 16.553], [1.408, 9.707, 21.979], [4.434, 1.746, 14.139], [8.642, 9.795, 19.724], [9.881, 2.968, 19.297], [3.154, 5.866, 22.463], [3.155, 9.742, 23.938], [10.156, 0.619, 22.462], [10.156, 4.495, 23.938], [3.156, 2.052, 23.992], [6.656, 7.302, 23.99], [1.469, 4.711, 19.813], [1.407, 4.456, 21.982], [0.403, 8.684, 16.404], [6.616, 0.047, 20.113], [2.398, 5.868, 11.919], [4.96, 10.166, 18.157], [2.089, 5.897, 14.445], [8.404, 4.457, 21.983], [8.406, 3.202, 23.565], [6.516, 7.385, 14.044], [10.156, 2.054, 23.99], [3.155, 7.301, 23.988], [4.906, 1.73, 22.175], [10.156, 7.305, 23.989], [10.024, 5.41, 20.268], [3.01, 5.846, 20.31], [8.78, 2.596, 16.381], [8.404, 9.706, 21.978], [5.058, 9.069, 15.481], [10.206, 0.319, 20.423], [2.534, 3.487, 14.816], [1.905, 5.311, 17.811], [8.405, 6.981, 22.174], [3.228, 0.389, 20.418], [2.449, 8.61, 16.926], [1.956, 7.575, 13.091], [10.442, 9.106, 18.451], [0.103, 0.248, 16.105], [6.393, 5.16, 16.647], [6.655, 0.616, 22.465], [7.688, 5.017, 15.127], [1.729, 1.014, 13.865], [10.155, 9.745, 23.931], [1.407, 8.452, 23.562], [4.905, 9.704, 21.98], [1.407, 1.733, 22.175], [10.293, 1.682, 17.606], [0.869, 5.016, 15.775], [4.907, 4.454, 21.98], [6.656, 2.052, 23.991], [6.656, 9.743, 23.936], [4.906, 8.45, 23.564], [4.839, 4.952, 18.278], [8.405, 1.733, 22.174], [3.155, 0.616, 22.466], [1.463, 10.035, 19.696], [1.405, 6.982, 22.173], [4.609, 9.442, 19.997], [10.155, 5.867, 22.466], [4.907, 3.201, 23.564], [9.422, 8.992, 14.667], [2.877, 3.328, 19.671], [5.33, 7.635, 19.4], [10.059, 4.478, 14.359], [5.428, 7.34, 11.975], [2.994, 1.28, 16.099], [3.101, 3.084, 17.435], [8.421, 0.677, 18.248], [7.729, 1.112, 11.473], [6.891, 2.928, 19.972], [5.185, 3.528, 16.046], [3.528, 6.815, 18.197], [3.079, 4.63, 13.102], [8.476, 4.12, 19.749], [8.66, 6.938, 13.954], [4.84, 2.31, 18.625], [6.797, 5.649, 20.228], [3.997, 7.552, 13.7], [0.838, 3.212, 16.837], [3.298, 0.522, 10.786], [0.039, 0.049, 14.049], [7.971, 7.979, 19.685], [8.631, 3.186, 14.7], [1.411, 8.933, 14.51]]}, "structure_after_r2SCAN": {"cell_angstrom": [10.5, 10.5, 29.0], "elements": "O O Si O O O O O O Si Si Si Si O O Si O Si O O O Si Si O O Si O O Si O O O O Si O Si Si O O Si O O O O O O O O Si O O O Si O O O O Si Si Si Si O Si Si O O O O O Si O O Hf O O Hf O Hf Hf O O O Hf Hf O O Hf O Hf O Hf O O O Hf O Hf O O O O O Hf O O O O O O O O O O O O O O O O Hf O O Hf Hf O O O Hf O O Hf Hf O O O Hf O O Hf Hf O Hf Hf Hf O O O O Gd O Gd O O O O Gd Ta Ta Gd O O O O O Ta O Ta O", "tags": "110010010100100011101110111010101001111001101001011001010110000100111010212121212121211122222212111112212222111211112111111211222211222212212122111111111111111111111111", "positions_angstrom": [[9.592, 1.715, 13.635], [4.343, 8.645, 9.633], [0.344, 5.976, 5.935], [9.718, 9.804, 5.124], [4.081, 3.059, 10.075], [4.152, 6.838, 7.622], [7.251, 0.693, 5.008], [8.204, 3.878, 11.124], [0.529, 8.757, 7.242], [7.139, 10.141, 11.111], [0.458, 9.596, 8.614], [3.5, 6.407, 6.195], [6.921, 7.143, 18.819], [6.832, 5.11, 6.485], [0.654, 3.058, 7.667], [5.507, 4.121, 6.353], [7.041, 10.197, 9.476], [9.841, 8.881, 11.298], [8.063, 5.529, 8.944], [6.113, 8.684, 7.628], [1.507, 2.384, 10.054], [5.459, 3.518, 9.423], [7.501, 5.225, 10.466], [4.323, 5.068, 5.738], [0.117, 10.132, 11.973], [3.107, 9.546, 10.339], [7.877, 4.471, 17.721], [5.189, 3.599, 7.861], [0.388, 2.086, 8.947], [5.562, 2.706, 5.481], [10.303, 6.749, 15.764], [8.28, 10.356, 7.211], [5.811, 9.559, 11.741], [6.818, 10.139, 7.894], [4.544, 0.043, 5.092], [2.942, 2.164, 10.752], [2.987, 2.018, 14.029], [4.847, 6.542, 15.86], [9.887, 8.995, 9.665], [5.759, 1.071, 5.645], [3.595, 9.379, 7.242], [7.018, 2.773, 13.736], [6.715, 2.508, 9.558], [9.48, 6.137, 6.865], [2.805, 2.857, 12.249], [8.721, 3.647, 7.215], [3.735, 7.748, 5.233], [1.87, 9.322, 9.366], [0.486, 8.895, 5.608], [9.414, 2.132, 9.611], [10.416, 7.582, 12.123], [1.92, 6.02, 6.413], [4.563, 8.34, 8.046], [6.311, 1.198, 15.748], [1.916, 9.595, 5.163], [7.519, 6.403, 11.552], [0.292, 7.362, 5.039], [5.008, 7.71, 14.738], [5.788, 2.314, 14.677], [8.717, 0.44, 5.74], [3.476, 9.358, 5.614], [0.119, 4.393, 5.456], [10.071, 3.192, 6.45], [8.057, 2.375, 10.468], [9.642, 1.796, 5.738], [0.574, 0.648, 8.238], [4.836, 5.127, 12.785], [2.852, 8.781, 11.694], [5.9, 4.925, 10.135], [8.234, 5.179, 7.352], [8.264, 9.039, 11.628], [5.866, 0.78, 7.241], [6.772, 5.965, 22.067], [1.777, 0.815, 17.846], [5.023, 7.079, 21.776], [5.073, 3.912, 19.547], [6.771, 4.592, 23.539], [6.479, 1.123, 17.697], [1.525, 3.302, 23.167], [7.113, 6.886, 17.253], [3.274, 4.592, 23.538], [3.003, 8.64, 19.211], [8.523, 8.552, 23.163], [3.303, 10.101, 16.384], [1.526, 9.807, 21.58], [4.588, 1.86, 13.672], [8.743, 9.943, 19.373], [10.096, 3.151, 18.956], [3.272, 5.965, 22.064], [3.272, 9.842, 23.539], [10.273, 0.719, 22.063], [10.273, 4.595, 23.54], [3.273, 2.152, 23.594], [6.773, 7.401, 23.592], [1.529, 4.649, 19.441], [1.524, 4.556, 21.583], [0.212, 8.679, 16.187], [6.672, 0.127, 19.656], [2.37, 5.978, 11.731], [4.832, 10.347, 17.694], [2.115, 5.987, 14.282], [8.521, 4.557, 21.584], [8.523, 3.301, 23.166], [6.437, 7.585, 13.956], [10.273, 2.153, 23.591], [3.272, 7.401, 23.589], [5.023, 1.83, 21.776], [10.273, 7.404, 23.591], [10.163, 5.532, 19.916], [3.08, 5.847, 19.938], [8.952, 2.691, 16.076], [8.521, 9.806, 21.579], [4.62, 9.141, 15.382], [10.351, 0.495, 20.014], [2.648, 3.584, 14.565], [1.944, 5.334, 17.483], [8.522, 7.081, 21.775], [3.303, 0.492, 20.039], [2.15, 8.515, 16.787], [1.921, 7.658, 12.978], [10.38, 9.191, 18.201], [0.138, 0.315, 15.856], [6.441, 5.236, 16.351], [6.773, 0.716, 22.066], [7.77, 5.104, 14.861], [1.793, 1.023, 13.585], [10.272, 9.845, 23.532], [1.524, 8.552, 23.163], [5.023, 9.803, 21.582], [1.524, 1.833, 21.776], [10.417, 1.758, 17.322], [0.892, 5.075, 15.569], [5.024, 4.554, 21.581], [6.774, 2.151, 23.592], [6.774, 9.842, 23.538], [5.024, 8.549, 23.165], [4.954, 5.016, 17.943], [8.523, 1.832, 21.775], [3.273, 0.716, 22.067], [1.572, 10.047, 19.369], [1.523, 7.081, 21.774], [4.753, 9.625, 19.577], [10.272, 5.967, 22.067], [5.024, 3.3, 23.165], [9.436, 9.056, 14.484], [3.038, 3.345, 19.252], [5.438, 7.801, 19.013], [10.185, 4.533, 14.059], [5.399, 7.406, 11.818], [3.169, 1.407, 15.619], [3.33, 3.22, 16.969], [8.513, 0.818, 17.901], [7.763, 1.126, 11.458], [7.023, 3.163, 19.87], [5.319, 3.582, 15.632], [3.554, 6.879, 17.918], [3.102, 4.777, 12.926], [8.551, 4.234, 19.423], [8.591, 7.028, 13.752], [5.171, 2.456, 18.165], [6.946, 5.826, 19.851], [3.952, 7.546, 13.514], [0.969, 3.22, 16.54], [3.386, 0.618, 10.626], [0.106, 0.139, 13.852], [8.061, 8.145, 19.294], [8.742, 3.296, 14.39], [1.442, 9.004, 14.396]]}, "run_times": ["melt and quench of 2 cells with the learned potential PET-MAD, 64 runs (168 atoms): 2,312 to 5,656 s each on 4 vCPUs (AMD EPYC, Intel Xeon).", "r²SCAN relaxation in VASP, 128 runs (168 atoms): 1,260 to 5,704 s each on 16 vCPUs (AMD EPYC, Intel Xeon).", "HSE06 single point in VASP, 4 runs (168 atoms): 2,047 to 4,325 s each on 16 vCPUs (AMD EPYC)."]}